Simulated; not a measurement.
{"series": "cyclo[CCHCH(O)CHCH]* + O* → cyclo[CCCHCH(O)CH]* + OH*, on the clean faces of conductors", "what_changes": "the face", "about": "These values are gathered from the members' own records, and the series may have further members that aren't given here. A pair of members is compared in the methods that have both. The methods disagree on it if two put it in opposite orders, each by more than any stated margin, and it's otherwise too close to tell if one is within that margin. Signs are counted likewise. A percentage is null where the mean size is within the margin. Agreement between methods doesn't show that they're right.", "quantities": [{"quantity": "the reaction's energy, in eV", "methods_and_checks": ["Plane-wave PAW DFT. rev-vdW-DF2 made the structures and vibrations, from starts that learned potentials proposed, and r²SCAN+rVV10, optB88-vdW and RPBE are single points on those structures. optB88-vdW is close kin to rev-vdW-DF2, so their agreement shows little, and RPBE has no dispersion, so it binds large fragments too weakly. A star marks what is adsorbed. Each fragment is alone in its cell on a clean face, where a film that grows is crowded and rough. Energies are electronic, with no zero-point energy unless they say so. Against 9 binding energies of H, O and small molecules on Ru, Rh and Ir, derived from measurements, the mean absolute error was 0.33 eV (29% of the mean size) in rev-vdW-DF2, 0.49 (43%) in r²SCAN+rVV10, 0.33 (29%) in optB88-vdW and 0.29 (25%) in RPBE. In rev-vdW-DF2, all of them were too strong. RPBE's error is mostly that of NH₃ and two alkanes, which it binds too weakly or not at all. In rev-vdW-DF2, 7 differences between them of over 0.2 eV (0.61 on average) were 25% off, and 100% had the right sign. So rev-vdW-DF2 missed our pass mark (0.2 eV and 25%, with differences under 50% off and 85% right in sign). Trends between faces are barely tested. No measured case had a halogen, a precursor or a large ligand, or was on Mo or a compound."], "members": [{"member": "Ir(100)", "rev-vdW-DF2": -0.11, "r²SCAN+rVV10": -0.16, "optB88-vdW": -0.08, "RPBE": -0.12}, {"member": "Rh(100)", "rev-vdW-DF2": 0.09, "r²SCAN+rVV10": 0.1, "optB88-vdW": 0.1, "RPBE": 0.0}], "agreement": {"margin": 0.05, "all methods but RPBE": {"on_each_member's_sign": {"agree": 2, "disagree": 0}, "on_each_pair's_order": {"agree": 1, "disagree": 0}}, "all methods": {"on_each_member's_sign": {"agree": 1, "disagree": 0, "too_close_to_tell": 1}, "on_each_pair's_order": {"agree": 1, "disagree": 0}}, "r²SCAN+rVV10 against rev-vdW-DF2": {"on_each_member's_sign": {"agree": 2, "disagree": 0}, "on_each_pair's_order": {"agree": 1, "disagree": 0}, "mean_difference": -0.02, "mean_absolute_difference_as_percent_of_the_mean_size": 30.0, "mean_absolute_difference_in_changes_between_members_as_percent_of_their_mean_size": 30.0}, "optB88-vdW against rev-vdW-DF2": {"on_each_member's_sign": {"agree": 2, "disagree": 0}, "on_each_pair's_order": {"agree": 1, "disagree": 0}, "mean_difference": 0.02, "mean_absolute_difference_as_percent_of_the_mean_size": 20.0, "mean_absolute_difference_in_changes_between_members_as_percent_of_their_mean_size": 10.0}, "RPBE against rev-vdW-DF2": {"on_each_member's_sign": {"agree": 1, "disagree": 0, "too_close_to_tell": 1}, "on_each_pair's_order": {"agree": 1, "disagree": 0}, "mean_difference": -0.05, "mean_absolute_difference_as_percent_of_the_mean_size": 50.0, "mean_absolute_difference_in_changes_between_members_as_percent_of_their_mean_size": 40.0}}}, {"quantity": "the barrier, as the rise from the reactants to the highest of them, the top and the products, in eV", "methods_and_checks": ["Plane-wave PAW DFT. rev-vdW-DF2 made the structures and vibrations, from starts that learned potentials proposed, and r²SCAN+rVV10, optB88-vdW and RPBE are single points on those structures. optB88-vdW is close kin to rev-vdW-DF2, so their agreement shows little, and RPBE has no dispersion, so it binds large fragments too weakly. A star marks what is adsorbed. Each fragment is alone in its cell on a clean face, where a film that grows is crowded and rough. Energies are electronic, with no zero-point energy unless they say so. Against 15 barriers of small molecules on Ru, Rh, Ir and NiAl, derived from measurements (three are those of functionals that match molecular beams, one of them RPBE), the mean absolute error was 0.41 eV (46% of the mean size) in rev-vdW-DF2, 0.50 (55%) in r²SCAN+rVV10, 0.35 (39%) in optB88-vdW and 0.16 (18%) in RPBE. On average rev-vdW-DF2 put the 7 from the gas 0.56 eV (77%) too low, the 5 splittings on the surface 0.29 eV (31%) too low and the 3 recombinations 0.28 eV (22%) too high. In rev-vdW-DF2, 29 differences between them of over 0.2 eV (0.87 on average) were 58% off, and 86% had the right sign. So rev-vdW-DF2 missed our pass mark (0.2 eV and 25%, with differences under 50% off and 85% right in sign). RPBE met it. Trends between faces are barely tested. No measured case had a halogen, a precursor or a large ligand, or was on Mo or a silicide."], "members": [{"member": "Ir(100)", "rev-vdW-DF2": 1.17, "r²SCAN+rVV10": 1.23, "optB88-vdW": 1.25, "RPBE": 1.29}, {"member": "Rh(100)", "rev-vdW-DF2": 1.16, "r²SCAN+rVV10": 1.27, "optB88-vdW": 1.22, "RPBE": 1.21}], "agreement": {"margin": 0.05, "all methods but RPBE": {"on_each_member's_sign": {"agree": 2, "disagree": 0}, "on_each_pair's_order": {"agree": 0, "disagree": 0, "too_close_to_tell": 1}}, "all methods": {"on_each_member's_sign": {"agree": 2, "disagree": 0}, "on_each_pair's_order": {"agree": 0, "disagree": 0, "too_close_to_tell": 1}}, "r²SCAN+rVV10 against rev-vdW-DF2": {"on_each_member's_sign": {"agree": 2, "disagree": 0}, "on_each_pair's_order": {"agree": 0, "disagree": 0, "too_close_to_tell": 1}, "mean_difference": 0.085, "mean_absolute_difference_as_percent_of_the_mean_size": 7.3, "mean_absolute_difference_in_changes_between_members_as_percent_of_their_mean_size": null}, "optB88-vdW against rev-vdW-DF2": {"on_each_member's_sign": {"agree": 2, "disagree": 0}, "on_each_pair's_order": {"agree": 0, "disagree": 0, "too_close_to_tell": 1}, "mean_difference": 0.07, "mean_absolute_difference_as_percent_of_the_mean_size": 6.0, "mean_absolute_difference_in_changes_between_members_as_percent_of_their_mean_size": null}, "RPBE against rev-vdW-DF2": {"on_each_member's_sign": {"agree": 2, "disagree": 0}, "on_each_pair's_order": {"agree": 0, "disagree": 0, "too_close_to_tell": 1}, "mean_difference": 0.085, "mean_absolute_difference_as_percent_of_the_mean_size": 7.3, "mean_absolute_difference_in_changes_between_members_as_percent_of_their_mean_size": null}}}]}